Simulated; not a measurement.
{"formula": "Fe3Rh3Pt2", "space_group": "Pmmm", "property": "electric field gradients and quadrupole couplings", "method": {"name": "r²SCAN", "program": "dft", "known_error": "These runs use the DFT code's usual PAW data, as the ground state did."}, "notes": ["The gradients are for atoms at rest. Vzz is the tensor's principal value of largest size. A site's number counts its element's sites in the structure's order.", "Spin–orbit coupling is left out, which can move the gradients at and beside Pt. In our tests it moved some heavy elements' by next to nothing, and Bi's in Bi₂Se₃ by over half.", "We haven't compared a gradient at Pt with measurement, so the known error doesn't cover it.", "The gradients are those of the magnetic state, whose order, uneven filling of the orbitals or slight distortion can give a site a gradient or an asymmetry that the structure's symmetry forbids. Where it makes a site's atoms differ, the largest is given.", "The remaining notes are on the crystal's structure and ground state.", "r²SCAN puts the magnetic metals Cr, Fe and Co too low in energy beside many of their compounds, so one that has been made can seem unstable, most of all where that element is among its competing phases.", "r²SCAN can give a metal moments that are too large, or that the real one lacks, and can choose the wrong order."], "caution": "The crystal's structure or ground state is in some doubt; see the notes after the results.", "structure": {"cell": {"a": 3.859, "b": 3.873, "c": 7.326}, "sites": [["Fe", "1a", 0, 0, 0], ["Fe", "1c", 0, 0, 0.5], ["Fe", "1f", 0.5, 0.5, 0], ["Rh", "1h", 0.5, 0.5, 0.5], ["Rh", "2s", 0.5, 0, 0.2398], ["Pt", "2r", 0, 0.5, 0.2431]], "relaxed_in": "r²SCAN", "starting_structure": "a calculated one from the Alexandria database"}, "values": {"sites": {"Fe1": {"Vzz_1e21_V_per_m2": 1.51, "asymmetry": 0.35}, "Fe2": {"Vzz_1e21_V_per_m2": 0.66, "asymmetry": 0.49}, "Fe3": {"Vzz_1e21_V_per_m2": -3.0, "asymmetry": 0.49}, "Rh1": {"Vzz_1e21_V_per_m2": -2.56, "asymmetry": 0.11}, "Rh2": {"Vzz_1e21_V_per_m2": -1.33, "asymmetry": 0.32}, "Pt": {"Vzz_1e21_V_per_m2": -5.39, "asymmetry": 0.7, "Vzz_axis": "along a"}}}, "ground_state": {"method": "r²SCAN", "program": "dft", "energy_above_hull_meV_per_atom": 41, "magnetic_order": "ferrimagnetic"}, "notes_on_the_results": {"notes": ["By Löwdin's projections in the DFT code, Pt's d orbitals hold 8.97 electrons, and dxy + dx²−y² − (dxz + dyz)/2 − dz² is +0.03, with z along the axis of Vzz. These counts move charge from anions to cations, so they compare only between sites with like neighbours, and to about 0.03 electron. A positive imbalance makes Vzz more positive, but uneven p orbitals, which aren't counted, often outweigh it.", "The gradient at Pt is what is left of large parts that cancel.", "At Fe1, Fe2, Fe3, Rh1 and Rh2, a coarser mesh of k-points may change the gradient by up to a quarter, or by 0.04 × 10²¹ V/m² where it is small.", "The remaining notes are on the crystal's structure and ground state.", "Against the structure on which the magnetic orders were first compared, the lowest one's relaxation strains the crystal by up to 2.0% and shifts atoms by up to 0.04 Å."]}, "run_times": {"this_property": ["r²SCAN single point with electric field gradients (8 atoms, 3,600 k-points, spin-polarised): 57 s on 16 vCPUs (Intel Xeon).", "r²SCAN single point with electric field gradients on a coarser k-mesh as a check (8 atoms, 1,690 k-points, spin-polarised): 51 s on 16 vCPUs (Intel Xeon).", "r²SCAN single point (8 atoms, 810 k-points, spin-polarised): 45 s on 16 vCPUs (AMD EPYC).", "Together these used 41 vCPU-minutes."]}}